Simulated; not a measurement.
{"material": "GaN with Mg on 8.33% of the cation sites and Si on 8.33% of the cation sites, as a (0001) film at 0% biaxial strain", "wanted": "its permittivity, stiffness and piezoelectric constants", "series": ["GaN with 4 Mg on cation sites and 4 X on cation sites, in a cell of 48 formula units, as a film at 0% strain: the element X changes", "GaN with 4 X on cation sites and 4 Si on cation sites, in a cell of 48 formula units, as a film at 0% strain: the element X changes", "GaN with n Mg on cation sites and n Si on cation sites, in a cell of 48 formula units, as a film at 0% strain: the number n changes", "GaN with 4 Mg on cation sites and 4 Si on cation sites, in a cell of 48 formula units, as a film: the strain changes"], "method": "Plane-wave PAW DFT in our DFT code, at 0 K, in a neutral periodic cell of 48 formula units, Ga40Mg4Si4N48, with a smooth cutoff centred at 570 eV (510 in HSE06). Structures were searched with the learned potential PET-MAD, and relaxed on the forces of r²SCAN+rVV10. The cations are in one fixed quasi-random arrangement. The film is a bulk cell with no surfaces, whose plane is held at this strain from the same composition's stress-free wurtzite phase (positive is tensile). Its height is free. Values in r²SCAN, PBEsol and LDA are each relaxed again in that functional, on its own lattice. Gaps are between the last filled and the first empty level on four k-points that include Γ, after a search for lower electronic states, and HSE06's are on the r²SCAN+rVV10 structures. Optical permittivities and Born charges are by perturbation theory, on k-points that our DFT code refines. The ions' harmonic response, the stiffness and the Berry phases are by finite differences on a shifted 2×2×2 k-mesh.", "definitions": "Permittivities are relative and at fixed strain, stiffnesses are at fixed field, and piezoelectric constants are the proper ones. All are those of one domain, with no part from moving walls, hopping defects or a change of phase. Axis 3 is c, from a cation to the anion that it bonds along c, and the tensors are averaged about it. d33f = e33/C33 and e31f = e31 − e33·C13/C33 are a clamped film's, kt² = e33²/(e33² + ε₀·ε33·C33), and the sound speed is the longitudinal one at open circuit. Stiffnesses are the slopes of the stress in the strained state, and C13 is that of σ3. The effective polar frequency is that at which one vibration with all the Born charges' strength would give the ions' part of the permittivity. The shifts are means along axis 3, for a field or a strain along it, and linearity is tested only there. Coordinations are Hoppe's effective ones.", "known_errors": ["Mean errors of r²SCAN+rVV10 against measurements at room temperature, with marks that were set beforehand: undoped wurtzites' stiffness, 5% on 15 values (mark 10%); undoped wurtzites' piezoelectric constants, 17% on 6 values (mark 20%); undoped wurtzites' static permittivity, 8% on 5 values (mark 15%); d33 in wurtzite alloys other than AlScN, 57% on 4 values (mark 30%), which misses; their gain in d33, 37% on 6 changes with doping (mark 50%); wurtzites' optical permittivity, 12% on 11 values (mark 10%) and 37% on 5 changes with doping (mark 50%), which misses.", "For GaN alone, the sizes were off by these amounts: static permittivity +0 to +1% (2 values); stiffness −2 to +5% (5 values); optical permittivity +1% (1 value).", "Most alloys' measured values are films' or resonators', and laboratories differ by up to about half, so that error may not all be the method's. Strained films, GaN's piezoelectric constants and hosts other than AlN, GaN and ZnO weren't checked against measurements.", "Against denser k-meshes, in three alloys, the semilocal permittivities, stiffnesses and e33 moved by 0.2% at most, and the shears' e by under 2%.", "In 8 polar cells VASP, along our DFT code's patterns of shifts, differed on average by 12.6% in the ions' part of ε33, 1.2% in e33 and 0.3% in C33.", "In 12 nitride alloys, the standard deviation between two or three quasi-random arrangements was 0 to 8% in e33, 1 to 12% in d33f and 0 to 5% in ε33."], "phases": {"wurtzite": {"static_permittivity_33": {"r²SCAN+rVV10": 10.59, "r²SCAN": 10.69, "PBEsol": 11.27, "LDA": 10.81}, "static_permittivity_11": {"r²SCAN+rVV10": 9.58, "r²SCAN": 9.65, "PBEsol": 10.17, "LDA": 9.78}, "optical_permittivity_33": {"r²SCAN+rVV10": 5.37, "r²SCAN": 5.36, "PBEsol": 5.86, "LDA": 5.67}, "optical_permittivity_11": {"r²SCAN+rVV10": 5.21, "r²SCAN": 5.2, "PBEsol": 5.66, "LDA": 5.49}, "e33_C_per_m2": {"r²SCAN+rVV10": 0.81, "r²SCAN": 0.74, "PBEsol": 0.78, "LDA": 0.85}, "e31_C_per_m2": {"r²SCAN+rVV10": -0.45, "r²SCAN": -0.41, "PBEsol": -0.44, "LDA": -0.48}, "e15_C_per_m2": {"r²SCAN+rVV10": -0.31, "r²SCAN": -0.28, "PBEsol": -0.3, "LDA": -0.33}, "d33f_pm_per_V": {"r²SCAN+rVV10": 2.13, "r²SCAN": 1.97, "PBEsol": 2.18, "LDA": 2.22}, "e31f_C_per_m2": {"r²SCAN+rVV10": -0.66, "r²SCAN": -0.6, "PBEsol": -0.65, "LDA": -0.7}, "thickness_coupling_kt2_percent": {"r²SCAN+rVV10": 1.8, "r²SCAN": 1.5, "PBEsol": 1.7, "LDA": 1.9}, "C33_GPa": {"r²SCAN+rVV10": 381, "r²SCAN": 376, "PBEsol": 359, "LDA": 384}, "C11_GPa": {"r²SCAN+rVV10": 353, "r²SCAN": 350, "PBEsol": 332, "LDA": 353}, "C12_GPa": {"r²SCAN+rVV10": 133, "r²SCAN": 128, "PBEsol": 125, "LDA": 135}, "C13_GPa": {"r²SCAN+rVV10": 98, "r²SCAN": 95, "PBEsol": 93, "LDA": 101}, "C44_GPa": {"r²SCAN+rVV10": 95, "r²SCAN": 95, "PBEsol": 88, "LDA": 93}, "sound_speed_along_c_km_per_s": {"r²SCAN+rVV10": 8.28, "r²SCAN": 8.24, "PBEsol": 8.06, "LDA": 8.23}, "gap_eV": {"r²SCAN+rVV10": 2.25, "r²SCAN": 2.25, "PBEsol": 1.76, "LDA": 1.99, "HSE06": 3.14}, "lattice_constants_A": {"r²SCAN+rVV10": [3.17, 5.159], "r²SCAN": [3.176, 5.169], "PBEsol": [3.176, 5.172], "LDA": [3.146, 5.127]}, "what_explains_them_in_r²SCAN+rVV10": {"c_over_a": 1.628, "mean_u": 0.3772, "least_and_most_buckling_of_a_column_A": [0.56, 0.73], "volume_per_cation_site_A3": 22.44, "density_g_per_cm3": 5.658, "by_element": {"Ga": {"coordination": 3.9, "bond_A": 1.94, "bader_charge_e": 1.66, "born_charge_11_33_e": [2.63, 2.77], "shift_against_N_pm_per_MV_per_cm": 0.25, "shift_against_N_pm_per_percent_of_strain": 0.82}, "Mg": {"coordination": 4.0, "bond_A": 2.028, "bader_charge_e": 1.7, "born_charge_11_33_e": [1.85, 1.98], "shift_against_N_pm_per_MV_per_cm": 0.22, "shift_against_N_pm_per_percent_of_strain": 1.07}, "Si": {"coordination": 3.9, "bond_A": 1.784, "bader_charge_e": 3.13, "born_charge_11_33_e": [3.18, 3.19], "shift_against_N_pm_per_MV_per_cm": 0.13, "shift_against_N_pm_per_percent_of_strain": 0.62}, "N": {"coordination": 3.8, "bond_A": 1.924, "bader_charge_e": -1.79, "born_charge_11_33_e": [-2.61, -2.74]}}, "mean_stress_in_the_plane_GPa": 0.0, "effective_polar_frequency_11_33_per_cm": [556, 532], "ions'_part_of_the_permittivity_33": {"linear": 5.22, "between fields of ±1 MV/cm": 5.22}, "with_the_ions_clamped": {"e33_C_per_m2": -0.79, "C33_GPa": 462}, "ions'_part_of_e33_C_per_m2": {"linear": 1.6, "between strains of ±0.5%": 1.6}}}}, "changes": {"from": "GaN with Mg on 8.33% of the cation sites and Si on 8.33% of the cation sites, stress-free", "the wurtzite phase's static permittivity along c": {"r²SCAN+rVV10": 0.0, "r²SCAN": -0.01, "PBEsol": 0.0, "LDA": 0.0, "methods_agree_on_the_sign": "too close to tell"}, "the wurtzite phase's e33, in C/m²": {"r²SCAN+rVV10": 0.0, "r²SCAN": 0.0, "PBEsol": 0.0, "LDA": 0.0, "methods_agree_on_the_sign": "too close to tell"}, "the wurtzite phase's d33 with its plane clamped, in pm/V": {"r²SCAN+rVV10": 0.0, "r²SCAN": 0.01, "PBEsol": 0.0, "LDA": 0.0, "methods_agree_on_the_sign": "too close to tell"}, "the wurtzite phase's thickness coupling kt², in %": {"r²SCAN+rVV10": 0.0, "r²SCAN": 0.0, "PBEsol": 0.0, "LDA": 0.0, "methods_agree_on_the_sign": "too close to tell"}, "the wurtzite phase's C33, in GPa": {"r²SCAN+rVV10": 0, "r²SCAN": 0, "PBEsol": 0, "LDA": 0, "methods_agree_on_the_sign": "too close to tell"}}, "r²SCAN+rVV10_structure_of_the_wurtzite_phase": {"cell_A": [[9.509, 0.0, 0.0], [0.0, 10.98, 0.0], [0.0, 0.0, 10.319]], "fractional_positions": {"Ga": "0.9987 0.9986 0.9991; 0.1678 0.2495 0.9974; 0.0005 0.1680 0.2502; 0.1656 0.4154 0.2516; 0.0022 0.9993 0.5016; 0.1700 0.2493 0.5022; 0.9992 0.1677 0.7505; 0.1694 0.4175 0.7446; 0.0004 0.4987 0.9973; 0.1709 0.7490 0.9989; 0.9984 0.6643 0.2522; 0.1681 0.9166 0.2525; 0.0009 0.5011 0.5017; 0.1623 0.7512 0.5023; 0.0007 0.6679 0.7506; 0.1667 0.9166 0.7515; 0.3350 0.9979 0.9976; 0.5011 0.2526 0.9982; 0.3339 0.1667 0.2506; 0.4981 0.4176 0.2518; 0.4957 0.2490 0.5040; 0.3354 0.1633 0.7506; 0.3335 0.5021 0.9993; 0.4979 0.7469 0.9962; 0.5033 0.9192 0.2527; 0.5034 0.7506 0.4989; 0.4989 0.9146 0.7512; 0.8314 0.2527 0.9980; 0.6642 0.1681 0.2519; 0.6644 0.9996 0.5029; 0.8330 0.2481 0.4999; 0.6651 0.1681 0.7507; 0.8324 0.4179 0.7481; 0.6667 0.5003 0.9966; 0.8321 0.7506 0.9979; 0.8294 0.9194 0.2538; 0.6661 0.5010 0.4993; 0.8343 0.7521 0.5011; 0.6675 0.6672 0.7471; 0.8347 0.9168 0.7511", "Mg": "0.3332 0.9996 0.5013; 0.4982 0.4183 0.7465; 0.3334 0.6667 0.7452; 0.6669 0.0009 0.9965", "Si": "0.3351 0.6606 0.2530; 0.3309 0.4988 0.4985; 0.8345 0.4181 0.2520; 0.6682 0.6635 0.2533", "N": "0.9984 0.9990 0.1892; 0.1664 0.2522 0.1872; 0.0011 0.1690 0.4375; 0.1764 0.4240 0.4395; 0.0000 0.0026 0.6893; 0.1664 0.2497 0.6897; 0.9986 0.1679 0.9409; 0.1681 0.4175 0.9372; 0.9875 0.4932 0.1937; 0.1819 0.7389 0.1965; 0.9978 0.6646 0.4371; 0.1602 0.9113 0.4352; 0.9999 0.4997 0.6877; 0.1590 0.7533 0.6859; 0.0011 0.6654 0.9442; 0.1655 0.9154 0.9431; 0.3347 0.9977 0.1885; 0.4999 0.2545 0.1895; 0.3325 0.1741 0.4344; 0.4875 0.4257 0.4408; 0.3323 0.9979 0.6972; 0.4991 0.2442 0.6871; 0.3342 0.1669 0.9411; 0.4991 0.4207 0.9483; 0.3310 0.5103 0.1945; 0.5016 0.7284 0.2006; 0.3332 0.6524 0.4275; 0.5059 0.9110 0.4355; 0.3256 0.4985 0.6627; 0.5083 0.7510 0.6814; 0.3329 0.6647 0.9431; 0.4948 0.9094 0.9399; 0.6674 0.0026 0.1938; 0.8313 0.2672 0.1935; 0.6651 0.1696 0.4393; 0.8340 0.4168 0.4234; 0.6680 0.0003 0.6910; 0.8339 0.2522 0.6863; 0.6674 0.1759 0.9374; 0.8339 0.4194 0.9379; 0.6809 0.5058 0.2005; 0.8181 0.7428 0.1940; 0.6695 0.6647 0.4230; 0.8335 0.9176 0.4408; 0.6748 0.5039 0.6814; 0.8344 0.7498 0.6875; 0.6671 0.6656 0.9389; 0.8405 0.9117 0.9372"}}, "run_times": ["one phase's search with PET-MAD, and its r²SCAN+rVV10 relaxations in our DFT code, 2 runs (96 atoms): 76 to 156 s each on 8 vCPUs (AMD EPYC).", "one phase's r²SCAN+rVV10 relaxations in our DFT code as a clamped film, with starts and steps from PET-MAD (96 atoms): 123 s on 8 vCPUs (AMD EPYC).", "r²SCAN+rVV10 relaxations and responses to fields and strains, for 1 phase, in our DFT code (96 atoms): 4,356 s on 16 vCPUs (AMD EPYC).", "the phases relaxed again in r²SCAN, in our DFT code, with steps from PET-MAD (96 atoms): 146 s on 8 vCPUs (Intel Xeon).", "r²SCAN relaxations and responses to fields and strains, for 1 phase, in our DFT code (96 atoms): 4,856 s on 16 vCPUs (Intel Xeon).", "the phases relaxed again in PBEsol, in our DFT code, with steps from PET-MAD (96 atoms): 121 s on 8 vCPUs (Intel Xeon).", "PBEsol relaxations and responses to fields and strains, for 1 phase, in our DFT code (96 atoms): 5,034 s on 16 vCPUs (AMD EPYC).", "the phases relaxed again in LDA, in our DFT code, with steps from PET-MAD (96 atoms): 64 s on 8 vCPUs (Intel Xeon).", "LDA relaxations and responses to fields and strains, for 1 phase, in our DFT code (96 atoms): 3,120 s on 16 vCPUs (Intel Xeon).", "HSE06 single points in our DFT code, with a search for lower electronic states (96 atoms): 13 s on one H100."]}